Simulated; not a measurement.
{"material": "amorphous SiO₂/largely crystalline HfO₂ with an oxide layer of 75% Ce and 25% Gd", "family": "dipole layers between amorphous silica and largely crystalline hafnia", "design": {"dopant": "Ce", "codopant": "Gd", "share": 25}, "added_cations_1e14_per_cm2": {"Ce": 5.44, "Gd": 1.81}, "method": "Learned potentials made this structure. NEP89 quenched the two films, and PET-MAD relaxed them, and then, with every mass set to 25 u, melted the middle of the stack at 5000 K, held it at 3200 K for 4.5 ps, cooled it to 1400 K in 9 ps and then to 100 K, and relaxed it. r²SCAN in VASP at 420 eV (PAW, Γ point, dipole correction) then relaxed it for up to 12 steps, towards 0.12 eV/Å. Atoms tagged 0 stayed where the potentials put them, and those tagged 2 moved as one body. A threshold shift is the vacuum step of a blank, which is the same stack with a layer of HfO₂, less this stack's. The learned potential is poor for open 4f shells, so it melted Y in place of Gd, and only the DFT relaxation tells the two apart. There Gd is trivalent, with its 4f electrons held in the core, so their levels are left out of the gap. Our DFT code has no PAW file of Eu, Gd or Yb with 4f in the core, so VASP calculated these cells. The undoped ones are our DFT code's.", "check_against_measurements": "This method missed its check: for six elements, differences between mean shifts were 0.32 V off, where 0.25 was allowed and predicting no change gives 0.44. That supports a large change's direction, and not its size. The other quantities are unchecked. No measured shift was compared for Ce. Measured with Gd alone, in other stacks: about −0.35 V from a cap of unknown dose, though +0.11 V without the gate's silicon overlayer (Caraveo-Frescas et al., Applied Physics Letters, 2012).", "limits": "There is no silicon channel, gate metal or fixed charge, and the layer was put at the interface by hand. The potentials have no explicit long-range electrostatics. PET-MAD's energies favour large dipoles more than r²SCAN's do, so it probably exaggerates differences between layers. The slab's free faces can set its gap. The melt's height is fixed by an assumed volume for each oxide, which the added thickness mostly repeats.", "note": "This is one small glass. Its step scatters from glass to glass by 0.6 to 1.2 V, depending on the layer, so only the mean of many is a prediction. A state's shares are of its weight inside VASP's PAW spheres, and another division would give other shares.", "zero_of_the_shifts": "The blank only adds HfO₂ to HfO₂, which should shift nothing, yet its vacuum step lies 0.26 ± 0.05 V from that of the stack with no layer, for an unknown cause. So the zero of these shifts is unsure by about that much, and those from the blank were mostly more negative than the measured ones.", "threshold_shift_of_all_cells_V": {"mean": -0.508, "standard_error": 0.065, "cells": 121, "mean_from_the_stack_with_no_layer": -0.233}, "r2SCAN": {"vacuum_step_hafnia_less_silica_eV": -0.986, "slab_gap_eV": 1.257, "highest_filled_state_shares": {"O": 0.91, "Si": 0.0, "Hf": 0.06, "Ce": 0.03, "Gd": 0.0}, "lowest_empty_state_shares": {"O": 0.02, "Si": 0.0, "Hf": 0.0, "Ce": 0.98, "Gd": 0.0}, "threshold_shift_V": -0.805, "largest_force_left_eV_per_angstrom": 0.912, "dopants": {"Ce": {"effective_coordination_number": 4.68, "oxygen_bond_angstrom": 2.21, "share_of_its_oxygens_on_Si": 0.25, "share_of_its_oxygens_on_Hf": 0.75}, "Gd": {"effective_coordination_number": 5.26, "oxygen_bond_angstrom": 2.254, "share_of_its_oxygens_on_Si": 0.55, "share_of_its_oxygens_on_Hf": 0.64}}, "Si_O_Si_bridges": 39, "oxygens_on_one_Si": 18, "O_O_bonds": 0}, "structure_from_the_learned_potentials": {"cell_angstrom": [10.5, 10.5, 30.0], "elements": "O O Si O Si O Si O O O O Si O Si O O Si O O O O O O Si O O O O Si O O O Si Si Si O O Si O O Si O Si O O Si Si O O Si O Si Si O Si Si O O O O O O O O O O O Si O O Si Si Hf O O Hf O Hf Hf O O O O O O Hf O Hf O O O O O Hf Hf O Hf Hf O O Hf Hf O O Hf Hf Hf O O Hf O Hf O O O O O O Hf Hf O O O Hf O Hf O O O O O O O O O O O O Hf O O O Hf Hf O O O Ce Ce Gd O O O O O O Gd Ce O O Ce O O Ce Ce O O", "tags": "11100011000100101010111111001111011110100100110001010000101110011011010122222211221222221121222212211121121121211122221212121121112111112112112111111111111111111111111", "positions_angstrom": [[0.905, 3.668, 20.201], [1.485, 6.475, 12.5], [8.608, 6.228, 10.486], [10.055, 2.446, 9.286], [4.059, 4.326, 6.336], [10.076, 6.903, 8.128], [1.847, 8.018, 12.092], [9.442, 6.473, 11.843], [9.13, 8.247, 6.25], [6.52, 6.773, 8.091], [8.006, 0.011, 6.182], [4.636, 8.825, 10.954], [5.602, 4.932, 6.271], [1.937, 6.441, 6.029], [0.927, 8.771, 11.018], [5.473, 0.71, 6.919], [1.997, 7.761, 16.773], [7.048, 4.171, 8.323], [3.72, 0.52, 13.001], [9.766, 10.467, 8.035], [8.934, 0.46, 10.548], [5.504, 7.777, 10.095], [3.753, 9.624, 9.849], [3.616, 0.74, 9.679], [4.664, 5.301, 12.745], [3.474, 3.073, 12.284], [3.003, 5.303, 5.49], [2.064, 6.485, 7.654], [2.733, 1.632, 12.333], [7.153, 5.557, 10.691], [1.27, 4.224, 8.971], [3.529, 8.137, 11.956], [3.913, 1.186, 6.763], [9.738, 8.337, 16.955], [6.897, 4.109, 9.987], [5.488, 3.677, 10.703], [9.826, 9.736, 16.144], [9.46, 9.825, 6.545], [0.443, 7.382, 16.305], [7.665, 1.368, 8.376], [1.809, 9.397, 6.286], [8.202, 7.725, 9.937], [6.841, 5.403, 7.268], [6.835, 9.361, 8.295], [5.237, 8.092, 14.132], [10.467, 3.92, 9.87], [6.793, 7.977, 9.15], [0.389, 10.054, 5.761], [3.007, 0.001, 6.053], [4.23, 4.306, 11.551], [3.948, 2.685, 6.044], [2.534, 5.236, 9.025], [1.074, 7.456, 8.489], [0.328, 6.162, 5.724], [9.141, 1.09, 9.051], [9.542, 6.713, 6.602], [5.119, 1.214, 10.006], [3.537, 4.511, 7.817], [3.388, 5.01, 10.381], [7.852, 2.984, 10.614], [9.352, 5.085, 9.592], [3.166, 1.264, 8.208], [1.465, 8.93, 7.849], [0.31, 4.207, 11.468], [1.733, 6.698, 9.78], [2.218, 7.992, 5.524], [7.451, 6.421, 14.253], [8.912, 0.007, 15.06], [8.254, 5.712, 6.488], [2.478, 1.221, 10.73], [6.946, 0.243, 7.425], [0.165, 5.523, 12.457], [9.804, 8.825, 24.072], [2.801, 2.328, 22.503], [8.05, 4.732, 24.499], [8.053, 0.918, 22.984], [9.799, 2.33, 22.5], [4.552, 0.918, 22.987], [4.63, 3.798, 17.288], [1.124, 9.002, 20.391], [2.801, 7.576, 22.487], [1.052, 9.97, 24.504], [7.35, 9.979, 15.216], [8.056, 9.974, 24.505], [9.803, 5.048, 22.684], [6.303, 8.827, 24.076], [6.301, 10.302, 22.695], [1.054, 6.163, 22.967], [5.404, 5.745, 17.159], [8.299, 6.165, 20.805], [4.549, 9.973, 24.51], [0.932, 1.088, 20.801], [9.808, 7.576, 22.484], [2.803, 3.581, 24.085], [6.302, 3.584, 24.08], [8.05, 2.288, 24.456], [4.377, 6.382, 18.798], [9.801, 3.582, 24.082], [9.804, 10.302, 22.688], [1.925, 9.275, 17.403], [3.628, 9.35, 14.163], [8.965, 5.854, 15.379], [4.554, 2.286, 24.46], [7.437, 1.799, 17.522], [6.371, 8.795, 20.435], [1.053, 0.917, 22.982], [9.81, 2.329, 20.397], [2.318, 6.624, 17.922], [1.052, 7.527, 24.443], [9.831, 7.597, 20.345], [1.053, 4.726, 24.5], [1.06, 5.14, 18.815], [3.429, 4.645, 15.817], [4.135, 6.462, 20.766], [6.302, 5.049, 22.679], [8.055, 7.534, 24.438], [6.298, 2.329, 22.5], [2.804, 5.046, 22.686], [3.006, 8.282, 20.666], [8.053, 6.167, 22.965], [5.992, 3.904, 18.971], [4.554, 4.73, 24.501], [3.954, 8.312, 18.831], [2.802, 8.824, 24.075], [9.012, 1.585, 15.402], [0.869, 10.342, 18.931], [1.048, 2.283, 24.457], [10.081, 1.34, 18.552], [9.83, 6.206, 18.74], [8.293, 8.909, 20.664], [6.304, 7.579, 22.486], [2.564, 0.883, 18.766], [3.09, 7.756, 15.586], [4.868, 1.859, 17.636], [5.718, 3.504, 15.546], [8.712, 3.494, 19.134], [4.556, 7.533, 24.438], [6.092, 10.311, 19.101], [6.519, 1.816, 19.357], [2.802, 10.301, 22.691], [9.944, 8.785, 18.486], [4.706, 1.708, 20.578], [4.553, 6.165, 22.965], [9.277, 2.705, 17.173], [10.212, 5.203, 13.968], [4.402, 10.442, 15.64], [1.055, 6.399, 20.752], [4.732, 5.781, 14.819], [7.675, 5.44, 18.836], [4.147, 10.26, 17.791], [8.008, 1.396, 20.734], [1.267, 1.552, 12.945], [3.246, 4.434, 18.777], [0.41, 3.911, 17.41], [8.466, 7.428, 16.588], [5.839, 9.53, 11.844], [0.136, 0.006, 12.016], [2.882, 2.525, 20.205], [6.287, 7.161, 19.246], [6.684, 1.629, 13.372], [6.245, 1.514, 15.519], [1.72, 8.998, 13.427], [9.169, 9.931, 13.548], [7.168, 8.425, 13.494], [6.713, 1.314, 11.383], [4.514, 9.36, 21.18], [8.342, 4.456, 16.552]]}, "structure_after_r2SCAN": {"cell_angstrom": [10.5, 10.5, 30.0], "elements": "O O Si O Si O Si O O O O Si O Si O O Si O O O O O O Si O O O O Si O O O Si Si Si O O Si O O Si O Si O O Si Si O O Si O Si Si O Si Si O O O O O O O O O O O Si O O Si Si Hf O O Hf O Hf Hf O O O O O O Hf O Hf O O O O O Hf Hf O Hf Hf O O Hf Hf O O Hf Hf Hf O O Hf O Hf O O O O O O Hf Hf O O O Hf O Hf O O O O O O O O O O O O Hf O O O Hf Hf O O O Ce Ce Gd O O O O O O Gd Ce O O Ce O O Ce Ce O O", "tags": "11100011000100101010111111001111011110100100110001010000101110011011010122222211221222221121222212211121121121211122221212121121112111112112112111111111111111111111111", "positions_angstrom": [[-0.055, 3.623, 19.648], [1.445, 6.213, 12.314], [8.535, 6.176, 10.479], [10.055, 2.446, 9.286], [4.059, 4.326, 6.336], [10.076, 6.903, 8.128], [1.692, 7.601, 11.363], [9.446, 6.415, 11.776], [9.13, 8.247, 6.25], [6.52, 6.773, 8.091], [8.006, 0.011, 6.182], [4.533, 8.728, 10.879], [5.602, 4.932, 6.271], [1.937, 6.441, 6.029], [0.669, 8.443, 10.336], [5.473, 0.71, 6.919], [1.145, 7.756, 16.407], [7.048, 4.171, 8.323], [3.456, 0.31, 12.91], [9.766, 10.467, 8.035], [8.869, 0.365, 10.458], [5.496, 7.758, 10.056], [3.694, 9.559, 9.763], [3.612, 0.682, 9.647], [4.528, 5.122, 12.583], [3.363, 2.868, 12.3], [3.003, 5.303, 5.49], [2.064, 6.485, 7.654], [2.53, 1.464, 12.234], [7.1, 5.466, 10.711], [1.142, 4.316, 8.873], [3.359, 7.917, 11.683], [3.913, 1.186, 6.763], [8.89, 8.471, 16.419], [6.857, 4.018, 9.978], [5.408, 3.562, 10.571], [9.179, 9.804, 15.566], [9.46, 9.825, 6.545], [-0.402, 7.416, 15.871], [7.665, 1.368, 8.376], [1.809, 9.397, 6.286], [8.161, 7.69, 9.968], [6.841, 5.403, 7.268], [6.835, 9.361, 8.295], [4.667, 7.689, 14.07], [10.4, 3.923, 9.82], [6.793, 7.977, 9.15], [0.389, 10.054, 5.761], [3.007, 0.001, 6.053], [4.138, 4.047, 11.462], [3.948, 2.685, 6.044], [2.524, 5.129, 8.988], [1.074, 7.456, 8.489], [0.328, 6.162, 5.724], [9.141, 1.09, 9.051], [9.542, 6.713, 6.602], [5.12, 1.08, 10.03], [3.537, 4.511, 7.817], [3.178, 4.652, 10.354], [7.789, 2.873, 10.619], [9.267, 5.062, 9.552], [3.166, 1.264, 8.208], [1.465, 8.93, 7.849], [0.174, 4.066, 11.436], [1.97, 6.65, 9.781], [2.218, 7.992, 5.524], [7.507, 6.27, 13.783], [8.238, 0.217, 14.592], [8.254, 5.712, 6.488], [2.398, 1.134, 10.621], [6.946, 0.243, 7.425], [0.04, 5.368, 12.432], [8.826, 8.786, 23.567], [1.822, 2.289, 21.998], [7.071, 4.693, 23.994], [7.074, 0.879, 22.478], [8.82, 2.291, 21.995], [3.573, 0.879, 22.482], [3.685, 3.697, 16.91], [0.143, 8.973, 19.884], [1.822, 7.536, 21.982], [0.074, 9.931, 23.999], [6.728, 10.11, 14.879], [7.077, 9.935, 23.999], [8.824, 5.009, 22.179], [5.324, 8.788, 23.571], [5.322, 10.263, 22.189], [0.075, 6.124, 22.462], [4.405, 5.633, 16.736], [7.35, 6.165, 20.304], [3.57, 9.934, 24.004], [-0.058, 1.06, 20.315], [8.829, 7.537, 21.979], [1.824, 3.542, 23.58], [5.323, 3.545, 23.575], [7.071, 2.249, 23.951], [3.409, 6.29, 18.374], [8.822, 3.543, 23.577], [8.825, 10.263, 22.183], [1.003, 9.245, 17.034], [3.151, 8.992, 13.803], [8.736, 5.723, 15.315], [3.575, 2.247, 23.955], [6.532, 1.864, 17.059], [5.391, 8.701, 20.016], [0.074, 0.878, 22.477], [8.837, 2.315, 19.926], [1.374, 6.547, 17.488], [0.073, 7.488, 23.937], [8.828, 7.63, 19.843], [0.074, 4.687, 23.995], [0.071, 5.194, 18.413], [2.351, 4.441, 15.513], [3.176, 6.409, 20.323], [5.324, 5.01, 22.174], [7.076, 7.494, 23.933], [5.319, 2.29, 21.994], [1.825, 5.007, 22.181], [2.018, 8.249, 20.183], [7.074, 6.128, 22.46], [5.037, 3.813, 18.589], [3.575, 4.691, 23.995], [2.964, 8.197, 18.377], [1.823, 8.785, 23.569], [8.412, 1.751, 15.025], [-0.107, 10.383, 18.482], [0.069, 2.244, 23.952], [9.165, 1.419, 18.062], [8.862, 6.305, 18.183], [7.312, 8.894, 20.183], [5.326, 7.54, 21.981], [1.547, 0.948, 18.269], [2.245, 7.698, 15.232], [3.965, 1.772, 17.252], [4.686, 3.432, 15.168], [7.869, 3.591, 18.708], [3.577, 7.494, 23.933], [5.2, 10.228, 18.667], [5.525, 1.724, 18.902], [1.823, 10.262, 22.186], [8.929, 8.904, 17.964], [3.738, 1.586, 20.115], [3.574, 6.126, 22.46], [8.316, 2.802, 16.758], [10.057, 5.102, 13.936], [3.816, 10.097, 15.34], [0.056, 6.362, 20.218], [3.625, 5.56, 14.445], [6.688, 5.404, 18.345], [3.193, 10.201, 17.455], [7.056, 1.389, 20.218], [1.034, 1.331, 12.773], [2.277, 4.368, 18.37], [-0.598, 4.246, 16.737], [7.672, 7.55, 15.917], [5.574, 9.388, 11.964], [-0.04, -0.304, 11.852], [1.925, 2.506, 19.766], [5.298, 7.102, 18.803], [6.248, 1.886, 13.185], [5.247, 1.401, 15.075], [1.389, 8.684, 12.733], [8.484, 10.256, 13.043], [6.715, 8.088, 13.662], [6.773, 1.106, 11.378], [3.524, 9.328, 20.659], [7.427, 4.559, 16.195]]}, "run_times": ["melt and quench of 2 cells with the learned potential PET-MAD, 64 runs (167 atoms): 2,707 to 6,148 s each on 4 vCPUs (AMD EPYC, Intel Xeon).", "r²SCAN relaxation in VASP, 127 runs (167 atoms): 1,610 to 22,745 s each on 16 vCPUs (AMD EPYC, Intel Xeon).", "HSE06 single point in VASP, 4 runs (167 atoms): 1,684 to 2,945 s each on 16 vCPUs (AMD EPYC, Intel Xeon).", "r²SCAN relaxation in VASP, with no result as it passed its time limit: 24,004 s on 16 vCPUs (Intel Xeon)."]}